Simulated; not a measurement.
{"formula": "Cs3RbCu2F9", "space_group": "P-3m1", "property": "magnetic ordering temperature, exchange couplings and magnons", "method": {"name": "r²SCAN fit to collinear orders' energies, with a classical Monte Carlo", "program": "The DFT code and UppASD 6.0.2", "known_error": "Our tests had too few crystals with such spins to give its error."}, "notes": ["These values belong to the calculated collinear order, which may well not be the real one, and another order would have others.", "The couplings are from the energies of collinear orders, with the relaxed crystal held. 12 runs were made, in cells of up to 30 atoms. The k-meshes have 36 to 100 points. The order's distortion, which is averaged out of the structure, is left out of these runs too. It lowers the calculated order, so the model can understate that order's stability and its ordering temperature.", "The Curie–Weiss temperature is much rougher than an ordering temperature, and can have the wrong sign where couplings compete.", "With the same couplings, quantum spins S would have mean-field and Curie–Weiss temperatures (S + 1)/S times as large as these classical ones.", "The remaining notes are on the crystal's structure and ground state.", "r²SCAN can choose the wrong magnetic order, or give one to a crystal that really has none."], "caution": "Some of these results are doubtful; see the notes after them.", "values": {"neel_temperature_K": null}, "structure": {"cell": {"a": 6.173, "c": 7.857}, "sites": [["Cs", "1a", 0, 0, 0], ["Cs", "2d", "1/3", "2/3", 0.3322], ["Rb", "1b", 0, 0, 0.5], ["Cu", "2d", "1/3", "2/3", 0.8599], ["F", "3e", 0.5, 0, 0], ["F", "6i", 0.1889, 0.8111, 0.7174]], "relaxed_in": "r²SCAN", "starting_structure": "a calculated one from the Alexandria database"}, "ground_state": {"method": "r²SCAN", "program": "dft", "energy_above_hull_meV_per_atom": 47, "magnetic_order": "antiferromagnetic"}, "notes_on_the_results": {"notes": ["This fit gave KCuF₃ five times its measured temperature, so with spins on Cu none of the figures below is given as a value.", "They are fitted to E = −Σ J e·e over pairs of unit vectors, so a positive J favours parallel spins. There are 5 couplings, out to 7.9 Å, which take in those of longer bonds. Of the couplings, 2 are too small to tell from none, and taken as none. The fit misses the energies by 2.7 meV per spin, where those energies span 100 meV per spin. So large a misfit could hide weak couplings that matter, so the results are rough. The spins are Cu 1.5 μB, by the orders' net moments.", "The chief couplings in meV, each with the first atom's number of such neighbours and how their spins lie: Cu–Cu +16.3 (3 at 4.19 Å, 67% opposed), −14.5 (6 at 6.17 Å, 67% opposed), +7.5 (3 at 7.46 Å, parallel).", "All of one atom's couplings add up to: Cu +34.9 meV. In such a sum each counts as positive where it favours this order. In the model, parallel spins lie 25 meV per spin above this order, with the structure held.", "Cooled in UppASD, the model ends in a spiral or canted state, 4.2 meV per spin below this order. That gain is 19.5% of the cooled state's energy. In that state the Cu–Cu pairs at 4.19 Å that are opposed in this order have a mean cosine of +0.12, and the Cu–Cu pairs at 6.17 Å that are parallel in this order have a mean cosine of −0.50. The gain is under twice what the fit misses its own energies by, so it doesn't show which state is really lower.", "In a classical Monte Carlo (UppASD) the cooled state orders at 52 K, against 168 K in mean field. That state isn't the collinear order that was calculated. In two directions or three the order has next to no stiffness against a slow twist, since its couplings are weak there, or cancel. The Monte Carlo's figure then rests on what little holds the order together, and on the shape of the sample that was simulated, so it isn't given as a value. Whether and where the real crystal orders would also depend on quantum fluctuations and on the anisotropy, which is left out. The Curie–Weiss temperature is −59 K for these classical spins.", "The remaining notes are on the crystal's structure and ground state.", "In its magnetic order, a distortion strains the crystal by up to 2.2% and shifts atoms by up to 0.06 Å, which is averaged out in the structure that is given.", "Without a U, the gap in r²SCAN of a compound with moments on an open d shell can be several times too narrow."]}, "run_times": {"this_property": ["r²SCAN single point, 10 runs (30 atoms, spin-polarised): from 5 s (50 k-points) to 47 s (36 k-points) on 16 vCPUs, summing to 3.1 min.", "r²SCAN single point, 2 runs (15 atoms, 100 k-points, spin-polarised): 16 to 25 s each on 4 vCPUs (Intel Xeon).", "UppASD, classical Heisenberg Monte Carlo temperature scan with the model's ground state (4 spins and 24 couplings per cell, supercells of some thousands of spins): 2.2 min on 16 vCPUs (AMD EPYC).", "Together these used 88 vCPU-minutes."]}}